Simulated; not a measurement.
{"formula": "InS", "space_group": "I4/mmm", "property": "Seebeck coefficient against doping and temperature", "of": {"carriers": "electrons"}, "method": {"name": "Boltzmann equation at a constant relaxation time, on r²SCAN's bands with spin–orbit coupling", "program": "The DFT code and BoltzTraP2 26.3.1", "known_error": "In our tests on 18 doped crystals with gaps under 1 eV in r²SCAN, it missed 76 measured coefficients by 24 μV/K in the median, and nine in ten by under 100."}, "notes": ["BoltzTraP2 interpolated the bands from 455 k-points that symmetry leaves distinct, and misses further points near the edges by about 1 meV.", "The undoped values hang on the gap, and the coefficient above all on the assumption that electrons and holes have the same relaxation time. At 300 K they hold only for a perfect crystal, since a real one's defects can outnumber so few carriers.", "Each mass is that of one parabolic band with as many electrons and the same conductivity or Seebeck coefficient. Those are of the electrons alone, and count the undoped crystal's own among them.", "The values without an axis are for grains of all orientations side by side.", "While one sign of carrier conducts, the coefficient depends on how the relaxation time changes with energy, and not on its length. The second set of values has scattering in proportion to the density of states, which in doped crystals missed measurements by more, nearly always falling short, and sometimes had the wrong sign.", "The highest power factor is sought among the dopings of 10¹⁷ to 10²¹ per cm³ that give the coefficient the carriers' own sign, and leave the Fermi level within 0.5 eV of the gap.", "Doping only moves the Fermi level in the static crystal's bands, which is crude at 10²¹ per cm³. Phonon drag and polarons are left out, and whether the crystal can be so doped or so heated isn't calculated."], "caution": "Some of these results are doubtful; see the notes after them.", "structure": {"cell": {"a": 3.981, "c": 11.272}, "sites": [["In", "4e", 0, 0, 0.124], ["S", "4e", 0, 0, 0.3481]], "relaxed_in": "r²SCAN", "starting_structure": "a calculated one from the Materials Cloud three-dimensional crystals database, as copied in the data set Massive Atomic Diversity"}, "values": {"net_doping_per_cm3": [1e+18, 1e+19, 1e+20, 1e+21], "seebeck_coefficient_microvolt_per_K": {"300 K": [-464, -273, -104, -27], "600 K": [-60, -296, -176, -53], "900 K": [-22, -109, -213, -76]}, "seebeck_coefficient_with_scattering_by_density_of_states_microvolt_per_K": {"300 K": [-419, -231, -74, -15], "600 K": [-57, -254, -131, -29], "900 K": [-48, -111, -164, -44]}, "seebeck_coefficient_by_axis_microvolt_per_K": {"a": {"300 K": [-466, -284, -116, -34], "600 K": [188, -212, -199, -67], "900 K": [156, 66, -224, -95]}, "c": {"300 K": [-464, -270, -100, -21], "600 K": [-317, -334, -167, -42], "900 K": [-240, -267, -208, -61]}}, "conductivity_over_relaxation_time_1e18_per_ohm_m_s": {"300 K": [0.084, 0.83, 8.2, 74], "600 K": [0.46, 0.93, 8.0, 73], "900 K": [2.2, 2.3, 8.1, 71]}, "conductivity_over_relaxation_time_by_axis_1e18_per_ohm_m_s": {"a": {"300 K": [0.03, 0.3, 3.2, 47], "600 K": [0.35, 0.43, 3.5, 47], "900 K": [1.8, 1.7, 4.0, 47]}, "c": {"300 K": [0.19, 1.9, 18, 130], "600 K": [0.68, 1.9, 17, 120], "900 K": [3.0, 3.7, 16, 120]}}, "undoped_seebeck_coefficient_microvolt_per_K": {"300 K": 50, "600 K": 8, "900 K": -12}, "undoped_seebeck_coefficient_with_scattering_by_density_of_states_microvolt_per_K": {"300 K": 90, "600 K": 1, "900 K": -41}, "undoped_seebeck_coefficient_by_axis_microvolt_per_K": {"a": {"300 K": 432, "600 K": 242, "900 K": 164}, "c": {"300 K": -435, "600 K": -286, "900 K": -235}}, "undoped_conductivity_over_relaxation_time_1e18_per_ohm_m_s": {"300 K": 0.0088, "600 K": 0.46, "900 K": 2.2}, "undoped_conductivity_over_relaxation_time_by_axis_1e18_per_ohm_m_s": {"a": {"300 K": 0.0074, "600 K": 0.38, "900 K": 1.8}, "c": {"300 K": 0.012, "600 K": 0.61, "900 K": 2.9}}, "undoped_carriers_of_each_sign_per_cm3": {"300 K": 4.8e+16, "600 K": 2.7e+18, "900 K": 1.4e+19}, "fermi_level_above_the_conduction_band_bottom_eV": {"300 K": [-0.08, -0.01, 0.09, 0.4], "600 K": [-0.14, -0.08, 0.06, 0.39], "900 K": [-0.15, -0.12, 0.02, 0.38]}, "conductivity_mass_in_electron_masses": {"300 K": [0.34, 0.34, 0.34, 0.38], "600 K": [0.35, 0.35, 0.35, 0.39], "900 K": [0.35, 0.35, 0.36, 0.39]}, "seebeck_mass_in_electron_masses": {"300 K": [0.82, 0.82, 0.81, 0.89], "600 K": [0.83, 0.83, 0.84, 0.89], "900 K": [0.85, 0.85, 0.86, 0.88]}, "highest_power_factor_over_relaxation_time_1e10_W_per_m_K2_s": {"300 K": 9.1, "600 K": 27, "900 K": 49}, "doping_at_that_power_factor_per_cm3": {"300 K": 6e+19, "600 K": 3e+20, "900 K": 4e+20}, "seebeck_coefficient_at_that_power_factor_microvolt_per_K": {"300 K": -135, "600 K": -115, "900 K": -127}, "gap_of_these_bands_eV": 0.31}, "ground_state": {"method": "r²SCAN", "program": "dft", "energy_above_hull_meV_per_atom": 44, "magnetic_order": "none"}, "notes_on_the_results": {"notes": ["The undoped crystal's own electrons and holes change the coefficient by 10 μV/K or more up to 10¹⁹ per cm³ at 600 K and up to 10²⁰ at 900 K, and the second set's often at heavier doping and lower temperature too. Those values hang on the gap, and on giving electrons and holes the same relaxation time. r²SCAN usually makes a gap too narrow. HSE06 gives these bands a gap of 0.63 eV.", "The bands have a gap of 0.31 eV, against a gap of 0.30 eV without spin–orbit coupling.", "Within 0.3 eV of their bottom, the conduction bands have minima at the zone-boundary point k = (0.5, 0.5, 0.5) (2 valleys) and at a point near k = (0, 0, 0.81) (2 valleys, 0.17 eV higher). Here k is in the reciprocal axes of the conventional cell. Valleys with a barrier of under 15 meV between them count as one.", "The remaining notes are on the crystal's structure and ground state.", "The crystal lies 44 meV per atom above another structure of this formula, one built by analogy with a form of InSe, in space group P6_3/mmc.", "Another structure of this formula, a measured one (COD 1540925) in space group Pnnm, lies 39 meV per atom below the crystal.", "In r²SCAN, a gap as narrow as this crystal's is often half the real one, or less."]}, "run_times": {"this_property": ["r²SCAN+SOC single point with band energies, 3 runs (4 atoms, 200 k-points): from 9 s (bands at 48 k-points) to 36 s (bands at 184 k-points) on 4 vCPUs (Intel Xeon), summing to 68 s.", "r²SCAN+SOC single point with band energies (4 atoms, 200 k-points, bands at 64 k-points): 5 s on 16 vCPUs (AMD EPYC).", "BoltzTraP2, band interpolation and Boltzmann transport (4 atoms, 3 bands, 455 irreducible k-points): 18 s on 4 vCPUs (AMD EPYC).", "BoltzTraP2, band interpolation and search for valleys (4 atoms, 3 bands, 455 irreducible k-points): 18 s on 4 vCPUs (AMD EPYC).", "Together these used 8.3 vCPU-minutes."]}}